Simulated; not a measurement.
{"formula": "CdO", "space_group": "Fm-3m", "property": "the elastic constants, and the bulk, shear and Young's moduli, in HSE06", "method": {"name": "small strains in HSE06, starting from the crystal as relaxed in HSE06", "program": "dft", "run_in": "HSE06", "as_run": ["The DFT code strained the relaxed crystal in HSE06. Its stresses aren't corrected for its coarse k-mesh, since r²SCAN may not hold this insulator's state."], "in_general": "The crystal is relaxed in HSE06, with D3 dispersion if its ground state is in HSE06+D3 or has layers, chains or molecules, and strained slightly along each independent direction, in its magnetic order. Each cell's atoms are relaxed on a coarse k-mesh, and r²SCAN's change of stress on a fine one corrects for that, except in magnetic, correlated or nearly gapless insulators. The moduli are Hill's means at 0 K. The DFT code relaxes the crystal and each strained cell's atoms, and gives the stresses. Our own scripts combine them and fit the constants."}, "notes": ["The DFT code strained the relaxed crystal in HSE06. Its stresses aren't corrected for its coarse k-mesh, since r²SCAN may not hold this insulator's state."], "structure": {"cell": {"a": 4.706}, "sites": [["Cd", "4a", 0, 0, 0], ["O", "4b", 0.5, 0.5, 0.5]], "relaxed_in": "HSE06", "starting_structure": "a measured one from the Crystallography Open Database"}, "values": {"bulk_modulus_in_HSE06_in_GPa": 145, "shear_modulus_in_HSE06_in_GPa": 53, "Young's_modulus_in_HSE06_in_GPa": 143}, "notes_on_the_results": {"notes": ["Elastic constants in GPa (atoms relaxed under strains of about 1%): C₁₁ = 210, C₁₂ = 113, C₄₄ = 57.0.", "A polycrystal, by Hill's mean: bulk modulus 145 GPa, shear modulus 53.3 GPa, Young's modulus 143 GPa, Poisson's ratio 0.34."]}, "run_times": {"this_calculation": ["HSE06 relaxation in a fixed cell for the elastic constants, 3 runs (2 atoms, 12×12×12 k-mesh, 1 step): 27 to 39 s each on 16 vCPUs (Intel Xeon), summing to 95 s."]}}